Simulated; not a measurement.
{"formula": "Zr3Zn3N", "space_group": "Fd-3m", "property": "lattice thermal conductivity", "of": {"temperature_K": 600}, "method": {"name": "the phonons' Boltzmann equation with three-phonon, four-phonon and isotope scattering but none by electrons, and wave-like tunnelling between branches, on forces from r²SCAN", "program": "The DFT code, phono3py 4.13 and FourPhonon 1.3, with our own scripts for the force constants", "known_error": "In our test on six metals, against the lattice's part in published calculations that have the electrons' scattering, three came within 15% and three were about 2 to 4 times too high, and four carbides and nitrides that we checked for their high values were 4 to 9 times too high."}, "notes": ["The crystal is taken as perfectly ordered, and any mixing of its elements on one kind of site, as in a solid solution, would usually lower the conductivity, and greatly if their masses differ widely.", "The conductivity is a mean over directions, for the perfect lattice as it is at 0 K, whether or not that survives to this temperature.", "The force constants were fitted to the forces in 28 randomly displaced supercells, without the long-range forces of Born charges, which need a gap.", "In r²SCAN the crystal has no gap, or one of under 0.1 eV. Heat that electrons carry, which is most of a good metal's, is left out, and so is their scattering of phonons. In our test, InAs, InSb and black phosphorus, whose calculated gaps are under 0.1 eV, came within 13% of their measured conductivities. Cu, TiC and θ-TaN came within 15% of the lattice's part in published calculations that have that scattering, but W was 4 times as high. Al was about 2 to 3.5 times as high as published even without it. TiN, HfN, TaC and NbC, which were checked for their high values, were 4 to 9 times as high as published lattice parts.", "The strongest bonds set the cubic forces' share, which says little of a loosely held atom.", "The carriers' medians are weighted by the heat that each mode carries, and that of the free path needn't be the product of the other two. These medians follow whichever modes still carry the heat, so more scattering can raise them.", "Branches are counted from the lowest at each wavevector.", "The phonons' mesh has 125 wavevectors, and a listed mode's share of the heat is that of all its equivalent wavevectors together. The modes nearest Γ also stand for the longer waves that the mesh misses, so their shares, and those of the lowest frequencies, depend on the mesh.", "Tunnelling between branches is in the conductivity, and is left out of the shares of the heat and of the medians. Tunnelling isn't calculated again for any figure in grains, with one isotope or without four-phonon scattering.", "The grains' walls are taken to scatter every phonon.", "The heat capacity and the diffusivity too are the vibrations' alone.", "The supercells' electrons are smeared by 0.2 eV, which weakens any anomaly that comes from the Fermi surface.", "Wavevectors q are in the reciprocal axes of the conventional cell."], "caution": "Some of these results are doubtful; see the notes after them.", "structure": {"origin_choice": 2, "cell": {"a": 12.081}, "sites": [["Zr", "48f", 0.4377, 0.125, 0.125], ["Zn", "16c", 0, 0, 0], ["Zn", "32e", 0.2051, 0.2051, 0.2051], ["N", "16d", 0.5, 0.5, 0.5]], "relaxed_in": "r²SCAN", "starting_structure": "a calculated one from the Materials Project"}, "values": {"conductivity_W_per_m_K": 3.1, "isotopically_pure_conductivity_W_per_m_K": 3.1, "conductivity_in_100_nm_grains_W_per_m_K": 2.5, "lattice_thermal_diffusivity_mm2_per_s": 1.2, "isochoric_heat_capacity_MJ_per_m3_K": 2.56, "heat_carriers": {"median_free_path_nm": 16, "median_speed_km_per_s": 2.9, "median_lifetime_ps": 5.5, "percent_of_heat_capacity_that_carries_half_the_heat": 0.84}, "frequency_below_which_heat_is_carried_cm-1": {"50%": 63, "90%": 137}, "percent_of_heat_by_frequency_cm-1": {"0 to 40": 19, "40 to 60": 24, "60 to 80": 18, "80 to 100": 16, "100 to 120": 7, "120 to 140": 7, "140 to 160": 2, "160 to 180": 3, "over 180": 5}, "percent_of_heat_by_branch": {"1": 21, "2": 21, "3": 27, "4": 3, "5": 7, "6": 1, "7 to 84": 21}, "modes_that_carry_the_most_heat": [{"branch": 3, "at": "q = (1/5, 1/5, 1/5)", "equivalent_wavevectors": 8, "frequency_cm-1": 55, "speed_km_per_s": 5.4, "lifetime_ps": 10, "percent_of_heat": 11.9}, {"branch": 3, "at": "q = (2/5, 0, 0)", "equivalent_wavevectors": 6, "frequency_cm-1": 63, "speed_km_per_s": 5.2, "lifetime_ps": 8.5, "percent_of_heat": 6.8}, {"branch": 2, "at": "q = (1/5, 1/5, 1/5)", "equivalent_wavevectors": 8, "frequency_cm-1": 32, "speed_km_per_s": 3.3, "lifetime_ps": 15, "percent_of_heat": 6.6}, {"branch": 1, "at": "q = (1/5, 1/5, 1/5)", "equivalent_wavevectors": 8, "frequency_cm-1": 32, "speed_km_per_s": 3.3, "lifetime_ps": 15, "percent_of_heat": 6.6}, {"branch": 3, "at": "q = (2/5, 2/5, 0)", "equivalent_wavevectors": 12, "frequency_cm-1": 85, "speed_km_per_s": 4.6, "lifetime_ps": 4.8, "percent_of_heat": 4.9}, {"branch": 1, "at": "q = (3/5, 1/5, 1/5)", "equivalent_wavevectors": 24, "frequency_cm-1": 58, "speed_km_per_s": 2.8, "lifetime_ps": 5.2, "percent_of_heat": 3.4}, {"branch": 5, "at": "q = (3/5, 1/5, 1/5)", "equivalent_wavevectors": 24, "frequency_cm-1": 97, "speed_km_per_s": 2.9, "lifetime_ps": 4.5, "percent_of_heat": 3.4}, {"branch": 2, "at": "q = (3/5, 1/5, 1/5)", "equivalent_wavevectors": 24, "frequency_cm-1": 59, "speed_km_per_s": 2.8, "lifetime_ps": 4.9, "percent_of_heat": 3.4}], "heat_capacity_weighted_anharmonic_linewidth_percent_of_frequency": 1.2, "cubic_forces_at_classical_thermal_displacements_percent_of_harmonic": 21, "four_phonon_percent_of_heat_carrying_phonons_scattering": 13, "tunnelling_percent_of_conductivity": 13}, "ground_state": {"method": "r²SCAN", "program": "dft", "energy_above_hull_meV_per_atom": 0, "magnetic_order": "none"}, "notes_on_the_results": {"notes": ["The conductivity would be 28% higher without four-phonon scattering, and unchanged in the relaxation-time approximation. The rise without four-phonon scattering is more than those collisions' share suggests, partly since it rests on modes with little other scattering, which are sampled coarsely.", "Our own correction for the longest sound waves, which phono3py's mesh samples poorly, gives 16% of the conductivity.", "A separate calculation of its harmonic spectrum, by frozen waves, found no imaginary mode at its own wavevectors."]}, "run_times": {"this_property": ["Drawing of randomly displaced supercells: 2 s on 4 vCPUs (AMD EPYC).", "r²SCAN single point, 32 runs: from 35 s (84 atoms, 12 k-points) to 2.6 min (140 atoms, 16 k-points) on 16 vCPUs, summing to 46 min.", "phono3py and FourPhonon, phonon Boltzmann transport with three-phonon scattering and randomly sampled four-phonon processes, after a fit of force constants to given forces (28 atoms, 125 three-phonon q-points): 64 s on 16 vCPUs (Intel Xeon).", "Together these used 13 vCPU-hours."]}}